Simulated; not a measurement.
{"series": "The ions of Hf(CF3)₄₋ₙ(OMe)ₙ, in the gas", "what_changes": "the number of CF3 ligands that OMe replaces, n", "about": "These values are gathered from the members' own records, and the series may have further members that aren't given here. A pair of members is compared in the methods that have both. The methods disagree on it if two put it in opposite orders, each by more than any stated margin, and it's otherwise too close to tell if one is within that margin. Signs are counted likewise. A percentage is null where the mean size is within the margin. Agreement between methods doesn't show that they're right.", "quantities": [{"quantity": "the vertical ionisation energy, in eV", "methods_and_checks": ["Single points in PySCF, in a triple-zeta basis with diffuse functions (quadruple zeta for CCSD(T)), on ωB97X-D3(BJ) structures, with a shared spin–orbit shift and, unless the value is vertical, zero-point energy. A member may never have been made. The check that follows covers only the members that are marked as within it. On 24 measured vertical ionisation energies of transition metals' compounds (d⁰ and d¹⁰ halides and oxides, metallocenes and two carbonyls), ωB97M-V is off by a mean of 0.22 eV (2.3%), which passes the limit of 5% that was set beforehand, as do its trends."], "members": [{"member": "Hf(CF3)(OMe)3", "note": "ωB97M-V probably spreads the hole over the fluorines too widely. For 112 smaller fluorides where r²SCAN is similarly low, its vertical ionisation energy was a median 0.31 eV (2%) below CCSD(T)'s, and mostly 0.1 to 0.5 eV.", "ωB97M-V": 10.22, "PBE0-D3(BJ)": 9.68, "r²SCAN-D4": 9.14, "B2GP-PLYP-D3(BJ)": 10.12}, {"member": "Hf(OMe)4", "ωB97M-V": 9.69, "PBE0-D3(BJ)": 9.04, "r²SCAN-D4": 8.54, "B2GP-PLYP-D3(BJ)": 9.45}], "agreement": {"margin": 0.05, "all methods": {"on_each_member's_sign": {"agree": 2, "disagree": 0}, "on_each_pair's_order": {"agree": 1, "disagree": 0}}, "PBE0-D3(BJ) against ωB97M-V": {"on_each_member's_sign": {"agree": 2, "disagree": 0}, "on_each_pair's_order": {"agree": 1, "disagree": 0}, "mean_difference": -0.595, "mean_absolute_difference_as_percent_of_the_mean_size": 6.0, "mean_absolute_difference_in_changes_between_members_as_percent_of_their_mean_size": 20.8}, "r²SCAN-D4 against ωB97M-V": {"on_each_member's_sign": {"agree": 2, "disagree": 0}, "on_each_pair's_order": {"agree": 1, "disagree": 0}, "mean_difference": -1.12, "mean_absolute_difference_as_percent_of_the_mean_size": 11.2, "mean_absolute_difference_in_changes_between_members_as_percent_of_their_mean_size": 13.2}, "B2GP-PLYP-D3(BJ) against ωB97M-V": {"on_each_member's_sign": {"agree": 2, "disagree": 0}, "on_each_pair's_order": {"agree": 1, "disagree": 0}, "mean_difference": -0.17, "mean_absolute_difference_as_percent_of_the_mean_size": 1.7, "mean_absolute_difference_in_changes_between_members_as_percent_of_their_mean_size": 26.4}}}, {"quantity": "the adiabatic ionisation energy, in eV", "methods_and_checks": ["Single points in PySCF, in a triple-zeta basis with diffuse functions (quadruple zeta for CCSD(T)), on ωB97X-D3(BJ) structures, with a shared spin–orbit shift and, unless the value is vertical, zero-point energy. A member may never have been made. Each ion has the lowest form that any start reached. Other isomers weren't searched for, and may lie lower. The check that follows covers only the members that are marked as within it. On 23 measured adiabatic ionisation energies of transition metals' compounds (small oxides, carbonyls, Cp compounds and three monofluorides), ωB97M-V is off by a mean of 0.22 eV (2.9%), which passes the limit of 5% that was set beforehand, as do its trends."], "members": [{"member": "Hf(CF3)(OMe)3", "note": "Hf(CF3)(OMe)3⁺ has 1 stretched or broken C–F bond (2.89 Å) and 1 new Hf–F contact at a bonding distance (1.94 Å). So this value isn't comparable with an intact ion's.", "ωB97M-V": 8.72, "PBE0-D3(BJ)": 8.75, "r²SCAN-D4": 8.53, "B2GP-PLYP-D3(BJ)": 8.78}, {"member": "Hf(OMe)4", "note": "In r²SCAN-D4 the adiabatic ionisation energy is above the vertical one, by up to 0.23 eV in electronic energy, which a method's own lowest structures and states couldn't give. These are single points on ωB97X-D3(BJ)'s, so at least one of the two values is poor there.", "ωB97M-V": 9.12, "PBE0-D3(BJ)": 8.94, "r²SCAN-D4": 8.75, "B2GP-PLYP-D3(BJ)": 9.17}], "agreement": {"margin": 0.05, "all methods": {"on_each_member's_sign": {"agree": 2, "disagree": 0}, "on_each_pair's_order": {"agree": 1, "disagree": 0}}, "PBE0-D3(BJ) against ωB97M-V": {"on_each_member's_sign": {"agree": 2, "disagree": 0}, "on_each_pair's_order": {"agree": 1, "disagree": 0}, "mean_difference": -0.075, "mean_absolute_difference_as_percent_of_the_mean_size": 1.2, "mean_absolute_difference_in_changes_between_members_as_percent_of_their_mean_size": 52.5}, "r²SCAN-D4 against ωB97M-V": {"on_each_member's_sign": {"agree": 2, "disagree": 0}, "on_each_pair's_order": {"agree": 1, "disagree": 0}, "mean_difference": -0.28, "mean_absolute_difference_as_percent_of_the_mean_size": 3.1, "mean_absolute_difference_in_changes_between_members_as_percent_of_their_mean_size": 45.0}, "B2GP-PLYP-D3(BJ) against ωB97M-V": {"on_each_member's_sign": {"agree": 2, "disagree": 0}, "on_each_pair's_order": {"agree": 1, "disagree": 0}, "mean_difference": 0.055, "mean_absolute_difference_as_percent_of_the_mean_size": 0.6, "mean_absolute_difference_in_changes_between_members_as_percent_of_their_mean_size": 2.5}}}, {"quantity": "the adiabatic electron affinity, in eV", "methods_and_checks": ["Single points in PySCF, in a triple-zeta basis with diffuse functions (quadruple zeta for CCSD(T)), on ωB97X-D3(BJ) structures, with a shared spin–orbit shift and, unless the value is vertical, zero-point energy. A member may never have been made. Each ion has the lowest form that any start reached. Other isomers weren't searched for, and may lie lower. The check that follows covers only the members that are marked as within it. On 36 measured adiabatic electron affinities of transition metals' compounds (mostly oxides and carbonyls, with only two halides), ωB97M-V is off by a mean of 0.20 eV (9.8%), which passes the limit of 12% that was set beforehand, as do its trends."], "members": [{"member": "Hf(CF3)(OMe)3", "note": "In ωB97M-V the anion lies above the neutral and a free electron, so it's at best metastable.", "ωB97M-V": -0.01, "PBE0-D3(BJ)": -0.01, "r²SCAN-D4": 0.09, "B2GP-PLYP-D3(BJ)": -0.08}, {"member": "Hf(OMe)4", "note": "In ωB97M-V the anion lies above the neutral and a free electron, so it's at best metastable.", "ωB97M-V": -0.78, "PBE0-D3(BJ)": -0.71, "r²SCAN-D4": -0.61, "B2GP-PLYP-D3(BJ)": -0.82, "CCSD(T)": -0.72}], "agreement": {"margin": 0.05, "all methods": {"on_each_member's_sign": {"agree": 1, "disagree": 1}, "on_each_pair's_order": {"agree": 1, "disagree": 0}}, "PBE0-D3(BJ) against ωB97M-V": {"on_each_member's_sign": {"agree": 1, "disagree": 0, "too_close_to_tell": 1}, "on_each_pair's_order": {"agree": 1, "disagree": 0}, "mean_difference": 0.035, "mean_absolute_difference_as_percent_of_the_mean_size": 8.9, "mean_absolute_difference_in_changes_between_members_as_percent_of_their_mean_size": 9.1}, "r²SCAN-D4 against ωB97M-V": {"on_each_member's_sign": {"agree": 1, "disagree": 0, "too_close_to_tell": 1}, "on_each_pair's_order": {"agree": 1, "disagree": 0}, "mean_difference": 0.135, "mean_absolute_difference_as_percent_of_the_mean_size": 34.2, "mean_absolute_difference_in_changes_between_members_as_percent_of_their_mean_size": 9.1}, "B2GP-PLYP-D3(BJ) against ωB97M-V": {"on_each_member's_sign": {"agree": 1, "disagree": 0, "too_close_to_tell": 1}, "on_each_pair's_order": {"agree": 1, "disagree": 0}, "mean_difference": -0.055, "mean_absolute_difference_as_percent_of_the_mean_size": 13.9, "mean_absolute_difference_in_changes_between_members_as_percent_of_their_mean_size": 3.9}}}, {"quantity": "the peak of the total cross section for ionisation by electrons, in Å²", "methods_and_checks": ["The binary-encounter-Bethe (BEB) model, on PySCF's Hartree–Fock orbitals with its threshold moved to DFT's ionisation energy, or on G₀W₀'s levels from ωB97X-D3(BJ). Both have core potentials beyond Ne. On 1 measured peak cross section of a transition metal's compound, BEB on Hartree–Fock's levels is off by 0.30 Å² (2.0%), but that is too few to judge."], "members": [{"member": "Hf(CF3)(OMe)3", "BEB on Hartree–Fock's levels": 20.0, "BEB on G₀W₀'s levels": 23.7}, {"member": "Hf(OMe)4", "BEB on Hartree–Fock's levels": 21.5, "BEB on G₀W₀'s levels": 24.3}], "agreement": {"BEB on G₀W₀'s levels against BEB on Hartree–Fock's levels": {"on_each_member's_sign": {"agree": 2, "disagree": 0}, "on_each_pair's_order": {"agree": 1, "disagree": 0}, "mean_difference": 3.25, "mean_absolute_difference_as_percent_of_the_mean_size": 15.7, "mean_absolute_difference_in_changes_between_members_as_percent_of_their_mean_size": 60.0}}}, {"quantity": "the mean static electronic polarisability, in Å³", "methods_and_checks": ["ωB97M-V without its VV10 term, in PySCF, with all electrons in x2c-TZVPPall and diffuse functions. The polarisability is the electronic part alone, from the dipole in small static fields. The check that follows covers only the members that are marked as within it. On 16 measured polarisabilities (of hydrides, halides, three metallocenes and OsO4), ωB97M-V is off by a mean of 0.31 Å³ (3.6%), which passes the limit of 6% that was set beforehand, as do its trends."], "members": [{"member": "Hf(CF3)(OMe)3", "ωB97M-V": 16.2}, {"member": "Hf(OMe)4", "ωB97M-V": 16.7}]}]}